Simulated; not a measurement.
{"formula": "SrCdPF", "space_group": "P4/nmm", "property": "band gap", "method": {"name": "HSE06, without phonons or spin–orbit coupling, but for the values that name the coupling", "program": "dft", "known_error": "In our tests on 150 semiconductors to which it gave 1 to 4 eV, HSE06 missed the measured gap by 0.3 eV on average, and was up to about 1 eV too narrow in ionic ones."}, "structure": {"origin_choice": 2, "cell": {"a": 4.219, "c": 9.098}, "sites": [["Sr", "2c", 0.25, 0.25, 0.3532], ["Cd", "2a", 0.75, 0.25, 0], ["P", "2c", 0.25, 0.25, 0.8163], ["F", "2b", 0.75, 0.25, 0.5]], "relaxed_in": "r²SCAN", "starting_structure": "a calculated one from the Alexandria database"}, "values": {"band_gap_eV": 2.01, "gap_type": "direct", "valence_top_at": "Γ", "conduction_bottom_at": "Γ", "least_direct_gap_eV": 2.01, "band_gap_with_spin_orbit_eV": 2.0}, "ground_state": {"method": "r²SCAN", "program": "dft", "energy_above_hull_meV_per_atom": 39, "band_gap_eV": 1.71, "magnetic_order": "none"}, "notes_on_the_results": {"notes": ["The gap with spin–orbit coupling is HSE06's, less the 0.01 eV that the coupling takes from the gap in r²SCAN on this structure."]}, "run_times": {"this_property": ["HSE06 single point (8 atoms, 64 k-points): 13 s on 16 vCPUs (Intel Xeon).", "r²SCAN+SOC single point with band energies (8 atoms, 64 k-points, with a search for the band edges over many further k-points): 7 s on 16 vCPUs (Intel Xeon).", "Together these used 5.3 vCPU-minutes.", "Of these, the runs added for a study of the band edges with spin–orbit coupling (methods run: r²SCAN+SOC) used 1.9 vCPU-minutes.", "A calculation may also rest on runs that weren't added for it."]}}